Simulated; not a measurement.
{"property": "core-level binding energies and their shifts (XPS)", "surface": "bare GaN(10-10)", "species": "AlMe3 (trimethylaluminium), adsorbed whole. Its Al is bonded to 1 N of the surface; 1 of its C is bonded to 1 Ga of the surface.", "structure_from": "r²SCAN+rVV10 in our DFT code relaxed it, after a search with a learned potential. It's the lowest structure found in which the adsorbate stays whole, but the search also met a lower product of a reaction. In that functional it lies at -2.45 eV from the clean slab and the free adsorbate.", "series": ["Core levels after adsorption of the methylaluminium chlorides on bare GaN(10-10), changing the number of Cl", "Core levels after adsorption of compounds of Al on bare GaN(10-10), changing the ligands", "Core levels after adsorption of the compounds MMe3 on bare GaN(10-10), changing the central atom M", "Core levels after adsorption of AlMe3 on the bare nonpolar faces of hexagonal semiconductors, changing the compound", "Core levels after adsorption of AlMe3 on GaN(10-10), changing how the surface is ended"], "slab": "The slab was cut from the bulk crystal, with 4 bilayers and a bare, relaxed back. The lowest 2 are held. Here its cell has 48 Ga, 48 N, Al, 3 C and 9 H in all, on 0.99 nm², which makes 1.01 of the added species per nm².", "definition": "A binding energy is the energy that takes one electron out of that atom's core shell, with the other electrons relaxed and the nuclei held, as in the main line of an X-ray photoelectron spectrum (XPS). It counts from the clean face's vacuum level, with the substrate's own lines held where they are on the clean face, as spectra are aligned in practice. A measured spectrum counts from the sample's Fermi level, and so lies several eV lower, so it's the distances between the lines here, the substrate's included, that compare with one. A shift is this line less the other, so that a positive one is a higher binding energy. Its initial-state part is the change in the depth of the shell's Kohn–Sham level without a hole, and its final-state part is the rest, which is negative where the hole is better screened. Satellites, multiplets and vibrations are left out.", "method": "Plane-wave PAW DFT in VASP 6.6.1, in r²SCAN, HSE06 and PBEsol, all on that one structure, with a cutoff of 450 eV, real-space projectors, Gaussian smearing of 0.05 eV, the Γ point, and the Coulomb kernel cut off across the vacuum. The PAW files are Ga_d, N_GW, Al_GW, C and H. Each energy is the difference of two self-consistent total energies, with and without the hole (ΔSCF). The hole is spherical and has no spin, and the rest of the core is frozen. The runs have no spin. The electron leaves the slab. Our own classical correction turns the thin slab, with a hole in every cell, into a thick solid with one hole. It treats the hole as a charge in a layered dielectric (after Komsa and Pasquarello, Phys. Rev. Lett. 110, 095505, 2013), whose permittivity is the slab's own answer to a field in r²SCAN. With a hole the bands' fillings are held, with few or no empty bands, so VASP's warnings of too few bands and of their order are expected. The energy is minimised until a step gains under 3 meV, or for at most 16 steps (twice, if those still gain over 30), in PBEsol from the ground state's orbitals, and then in each other functional from the last one's. That aims at the state which grows out of the ground state, though where the hole pulls an empty level down, electrons can drift into it. Charges are Bader's, from critic2, and count the hole's own. They're only a rough guide to a shift, since a hole makes its atom's basin swell, and the border between two atoms of one element moves easily. So a species' gain of Bader electrons overstates what the hole draws from the slab, most of all where its atom is bonded to the surface. A bond here is a distance within about 0.4 Å of the sum of two covalent radii.", "scale": "The calculation gives only differences, so each functional is made to match one measured line of each element, which no shift depends on: Al 2p3/2 at 72.7 eV from the Fermi level in aluminium (as given by Preobrajenski et al., 2021), with HSE06 made to match r²SCAN on AlCl3 gas instead; C 1s at 290.84 eV in CH4 gas (as given by Wang and Chong, 2025); Ga 2p3/2 at 1116.4 eV from the Fermi level in gallium (as given by the X-Ray Data Booklet), with HSE06 made to match r²SCAN on GaMe3 gas instead; N 1s at 405.52 eV in NH3 gas (as given by Jana and Herbert, 2023). ", "known_errors": "Our lab check was on OH, water and small molecules on oxides, half of them on TiO₂. r²SCAN missed 14 measured shifts between two lines of one element in one sample by 0.30 eV on average, or 11% of their mean size (HSE06 by 0.31 eV and PBEsol by 0.29 eV), and by 1.1 at most, and had the right sign in 14 of the 14 of 0.2 eV or more. It missed 4 distances between lines of unlike elements by 0.34 eV on average, or 0.16% (HSE06 by 0.26 eV and PBEsol by 0.53 eV), and by 0.5 at most. That met our own marks. It had no case like this one, with such a species on this sort of substrate, so these values' errors may be larger. The scale of Al and Ga is set in a metallic crystal, and carries over to other materials less well. On such scales r²SCAN's binding energies of gases were off from measurements by -0.1 to +0.1 eV for Sn, -1.2 to -0.3 eV for Ti, -1.1 to -0.3 eV for Cr, +0.3 to +0.4 eV for Fe and +0.2 to +0.9 eV for Co (at most 0.3%), and no other element was tested. A distance between such a line and another element's has that error too, and shifts between like compounds should be surer. On the molecules by which we chose the PAW files, r²SCAN's shifts differed on average from those of all-electron PySCF, whose whole core relaxes, by 0.15 eV for Al (6%; 6 molecules; 0.09 eV in the final-state part alone), 0.05 eV for C (1%; 10 molecules; 0.03 eV in the final-state part alone), 0.04 eV for Ga (2%; 4 molecules; 0.29 eV in the final-state part alone) and 0.04 eV for N (1%; 8 molecules; 0.02 eV in the final-state part alone). In tests on a few insulators and semiconductors, a line moved by 0.03 eV on average and 0.16 at most with the holes twice as far apart, at the same coverage (21 holes, in PBEsol); by 0.03 eV on average and 0.10 at most with a thicker slab (9 holes, in PBEsol); by 0.01 eV on average and 0.08 at most with a finer k-mesh (15 holes, in PBEsol); by 0.03 eV on average and 0.13 at most with a cutoff of 600 eV and exact projectors (9 holes, in r²SCAN). Between our thin slabs of one compound, the distance of the substrate's own lines from each other varies by up to about 0.4 eV (0.7 in SrTiO₃). No shift of a surface species from a free molecule was checked against measurements, and such a one also has the error of the face's vacuum level. The lines are for this coverage, and include the field of the species in the other cells. In three PBEsol tests outside metals, a quarter of the coverage moved a line by 0.14 to 0.37 eV, or 14 to 27% of the species' change to the vacuum level. A line also depends on its structure: bonds 0.02 Å shorter moved one molecule's Hf 4f by 0.22 eV.", "doubts_on_the_structure": ["It counts as whole, but has 1 Al–C bond stretched by over 18%, and so has gone part of the way to a reaction."], "substrate": {"about": "Its own lines are of a hole on one atom near the clean slab's middle, which is only 5 Å under its outermost atoms, moved by their initial-state shifts to the mean of that element's atoms there.", "binding_energy_eV": {"Ga 2p3/2": {"r²SCAN": 1121.56, "HSE06": 1121.52, "PBEsol": 1121.49}, "N 1s": {"r²SCAN": 401.79, "HSE06": 401.79, "PBEsol": 402.08}}, "electronic_permittivity_in_the_slab's_middle_in_r²SCAN": 6.0, "change_of_the_vacuum_level_from_the_clean_face's_in_r²SCAN_eV": -0.2}, "lines": [{"line": "Al 2p3/2", "atom": "Al1", "which_is": "Al in AlMe3, bonded to 2 C, and to N of the surface", "atoms_like_it_with_itself": 1, "bond_lengths_ang": {"C": [1.95, 1.95], "surface N": [1.89]}, "height_over_the_clean_face's_outermost_heavy_atom_ang": 2.0, "binding_energy_eV": {"r²SCAN": 78.54, "HSE06": 78.49, "PBEsol": 78.46}, "shifts": [{"from": "free AlMe3's Al bonded to 3 C", "eV": {"r²SCAN": -0.8, "HSE06": -0.81, "PBEsol": -0.86}, "initial-state_part_in_r²SCAN_eV": 0.83, "final-state_part_in_r²SCAN_eV": -1.63}], "in_r²SCAN": {"bader_charge_without_and_with_the_hole_e": [2.3, 2.35], "species'_gain_of_bader_electrons_with_the_hole": 0.31, "correction_for_the_hole's_images_already_included_eV": 3.57}}, {"line": "C 1s", "atom": "C2", "which_is": "C in AlMe3, bonded to 3 H, and to Ga of the surface", "atoms_like_it_with_itself": 1, "bond_lengths_ang": {"H": [1.09, 1.1, 1.1], "surface Ga": [2.0]}, "height_over_the_clean_face's_outermost_heavy_atom_ang": 2.0, "binding_energy_eV": {"r²SCAN": 289.26, "HSE06": 289.24, "PBEsol": 289.32}, "shifts": [{"from": "free AlMe3's C bonded to 3 H and Al", "eV": {"r²SCAN": -0.19, "HSE06": -0.24, "PBEsol": -0.23}, "initial-state_part_in_r²SCAN_eV": 1.62, "final-state_part_in_r²SCAN_eV": -1.81}], "in_r²SCAN": {"bader_charge_without_and_with_the_hole_e": [-0.45, -1.27], "species'_gain_of_bader_electrons_with_the_hole": 0.32, "correction_for_the_hole's_images_already_included_eV": 3.53}}, {"line": "C 1s", "atom": "C3", "which_is": "C in AlMe3, bonded to 3 H and Al", "atoms_like_it_with_itself": 2, "bond_lengths_ang": {"H": [1.09, 1.09, 1.1], "Al": [1.95]}, "height_over_the_clean_face's_outermost_heavy_atom_ang": 2.9, "binding_energy_eV": {"r²SCAN": 288.36, "HSE06": 288.4, "PBEsol": 288.46}, "shifts": [{"from": "free AlMe3's C bonded to 3 H and Al", "eV": {"r²SCAN": -1.09, "HSE06": -1.08, "PBEsol": -1.08}, "initial-state_part_in_r²SCAN_eV": 0.27, "final-state_part_in_r²SCAN_eV": -1.36}], "in_r²SCAN": {"bader_charge_without_and_with_the_hole_e": [-0.75, -1.4], "species'_gain_of_bader_electrons_with_the_hole": 0.14, "correction_for_the_hole's_images_already_included_eV": 3.74}}, {"line": "Ga 2p3/2", "atom": "Ga4", "which_is": "surface Ga bonded to 3 N, and to C of the species", "atoms_like_it_with_itself": 1, "bond_lengths_ang": {"N": [1.87, 2.01, 2.01], "species C": [2.0]}, "height_over_the_clean_face's_outermost_heavy_atom_ang": 0.1, "binding_energy_eV": {"r²SCAN": 1121.33, "HSE06": 1121.28, "PBEsol": 1121.27}, "shifts": [{"from": "the substrate's own line", "eV": {"r²SCAN": -0.23, "HSE06": -0.23, "PBEsol": -0.22}, "initial-state_part_in_r²SCAN_eV": -0.34, "final-state_part_in_r²SCAN_eV": 0.11}], "in_r²SCAN": {"bader_charge_without_and_with_the_hole_e": [1.54, 1.84], "correction_for_the_hole's_images_already_included_eV": 3.21}}, {"line": "N 1s", "atom": "N5", "which_is": "surface N bonded to 3 Ga, and to Al of the species", "atoms_like_it_with_itself": 1, "bond_lengths_ang": {"Ga": [1.88, 1.99, 1.99], "species Al": [1.89]}, "height_over_the_clean_face's_outermost_heavy_atom_ang": 0.1, "binding_energy_eV": {"r²SCAN": 402.17, "HSE06": 402.23, "PBEsol": 402.4}, "shifts": [{"from": "the substrate's own line", "eV": {"r²SCAN": 0.38, "HSE06": 0.44, "PBEsol": 0.32}, "initial-state_part_in_r²SCAN_eV": 0.22, "final-state_part_in_r²SCAN_eV": 0.16}], "in_r²SCAN": {"bader_charge_without_and_with_the_hole_e": [-1.78, -1.45], "correction_for_the_hole's_images_already_included_eV": 3.21}}], "agreement_of_the_functionals": {"shifts_whose_sign_they_agree_on": 5, "shifts_whose_sign_they_disagree_on": 0, "their_mean_span": "0.05 eV, or 9% of the shifts' mean size"}, "clean_face's_top_atoms'_binding_energies_in_r²SCAN_eV": ["N bonded to 3 Ga, 0.0 Å deep: 400.98", "Ga bonded to 3 N, 0.3 Å deep: 1122.21", "Ga bonded to 4 N, 0.8 Å deep: 1121.22", "N bonded to 4 Ga, 0.9 Å deep: 402.21"], "structure": {"about": "In Å, with z along the outward normal. The atoms with lines are numbered, and the rest of the species and the slab's nearest atoms follow.", "cell_ang": [[10.845, 0.0, 0.0], [-4.937, 9.095, 0.0], [0.0, 0.0, 24.0]], "atoms": ["Al1 0.00 0.00 0.00", "C2 -1.18 2.17 -0.02", "C3 1.71 0.32 0.90", "Ga4 -1.56 2.87 -1.86", "N5 0.05 -0.09 -1.89", "H -0.09 2.10 0.17", "H -1.55 2.84 0.75", "H -1.72 1.22 0.17", "C -1.20 -1.26 0.90", "H -2.22 -1.27 0.53", "H -1.20 -1.07 1.98", "H -0.82 -2.28 0.78", "H 2.36 -0.55 0.77", "H 2.27 1.18 0.54", "H 1.55 0.42 1.98", "N -2.45 4.51 -2.00", "Ga 0.93 -1.71 -2.31", "Ga -1.70 -0.25 -2.82", "Ga 1.14 1.29 -2.82", "N -2.57 1.46 -2.87", "N 0.17 2.95 -2.87", "N -2.76 -1.57 -2.01", "N 2.82 1.46 -2.01", "Ga -4.10 4.26 -2.80", "Ga -1.34 5.75 -2.80", "Ga -4.36 1.40 -2.27", "Ga 1.20 4.42 -2.27", "N -0.13 -3.12 -2.90", "N 2.69 -1.59 -2.90", "N -1.35 -0.81 -4.71", "N 1.41 0.69 -4.71", "Ga -2.89 2.05 -4.73", "Ga -0.14 3.54 -4.73", "Ga -1.92 -3.15 -2.26", "Ga 3.68 -0.11 -2.26"]}, "run_times": ["the ground state of a slab in VASP, in PBEsol and then r²SCAN and then HSE06, with its answer to a field (109 atoms): 1,713 s on 16 vCPUs (AMD EPYC).", "a core hole of a slab in VASP, in PBEsol and then r²SCAN and then HSE06, 5 runs (109 atoms): 866 to 1,161 s each on 16 vCPUs (AMD EPYC, Intel Xeon)."]}